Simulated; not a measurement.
{"formula": "Pt2Ag2Au3", "space_group": "C2/m", "property": "Mössbauer parameters", "of": {"nucleus": "197Au"}, "method": {"name": "r²SCAN", "program": "dft", "known_error": "Those of linear gold(I) were 11 to 38% too small, and those of square-planar gold(III) up to 1.9 mm/s off, most of all where the measured one is near zero."}, "notes": ["Spin–orbit coupling is left out, which can move the gradients at and beside Pt and Au. In our tests it moved some heavy elements' by next to nothing, and Bi's in Bi₂Se₃ by over half.", "Where the asymmetry is near 1, the signs and Vzz's axis say little."], "values": {"sites": {"Au1": {"isomer_shift_mm_per_s": null, "quadrupole_splitting_mm_per_s": -1.2, "Vzz_1e21_V_per_m2": -9.98, "asymmetry": 0.91, "Vzz_axis": "at 34° to its shortest bond (to Pt)"}, "Au2": {"isomer_shift_mm_per_s": null, "quadrupole_splitting_mm_per_s": 0.64, "Vzz_1e21_V_per_m2": 6.05, "asymmetry": 0.02, "Vzz_axis": "at 42° to its shortest bond (to Ag)"}}}, "structure": {"cell": {"a": 9.634, "b": 2.84, "c": 8.607, "beta": 95.96}, "sites": [["Pt", "4i", 0.287, 0, 0.1349], ["Ag", "4i", 0.423, 0, 0.7132], ["Au", "2a", 0, 0, 0], ["Au", "4i", 0.1421, 0, 0.5822]], "relaxed_in": "r²SCAN", "starting_structure": "a calculated one from the Alexandria database"}, "ground_state": {"method": "r²SCAN", "program": "dft", "energy_above_hull_meV_per_atom": 13, "magnetic_order": "none"}, "notes_on_the_results": {"notes": ["The parameters are for atoms at rest. Velocities are for the γ ray of 77.3 keV. The splitting has the sign of eQVzz, for the ground level's tabulated quadrupole moment Q of +547 mb (Stone, IAEA, INDC(NDS)-0833, 2021). A site's number counts its element's sites in the structure's order.", "At Au1 the isomer shift comes out as −0.34 mm/s.", "At Au2 the isomer shift comes out as +0.14 mm/s.", "By Löwdin's projections in the DFT code, Au1's d orbitals hold 9.75 electrons, and dxy + dx²−y² − (dxz + dyz)/2 − dz² is +0.03, with z along the axis of Vzz; Au2's d orbitals hold 9.77 electrons, and dxy + dx²−y² − (dxz + dyz)/2 − dz² is −0.02, with z along the axis of Vzz. These counts move charge from anions to cations, so they compare only between sites with like neighbours, and to about 0.03 electron. A positive imbalance makes Vzz more positive, but uneven p orbitals, which aren't counted, often outweigh it.", "The isomer shift is against a source in Pt, from the density at the nucleus by a straight line that is fitted to the measured shifts of 12 sites. It misses those by nearly a fifth of their range, so the shift isn't given as a value."]}, "run_times": {"this_property": ["r²SCAN single point with electric field gradients (7 atoms, 3,600 k-points): 37 s on 16 vCPUs (Intel Xeon).", "r²SCAN single point with electric field gradients on a coarser k-mesh as a check (7 atoms, 1,800 k-points): 2.0 min on 4 vCPUs (Intel Xeon).", "r²SCAN single point (7 atoms, 750 k-points): 40 s on 4 vCPUs (AMD EPYC).", "Together these used 20 vCPU-minutes."]}}